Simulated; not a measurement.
{"formula": "TiCr2AlC2", "space_group": "P6_3/mmc", "property": "core-level shift in X-ray photoemission", "of": {"line": "Ti 2p", "reference": "titanium, in space group 194"}, "method": {"name": "r²SCAN without spin–orbit coupling, with a core electron lifted to the Fermi level on one atom in a supercell of 96 atoms, and the valence electrons relaxed (ΔSCF). Our own script subtracts the reference crystal's result", "program": "VASP 6.6.1", "known_error": "Our only tests on magnets were ten lines of Fe, Co, Ni, NiO, Co₃Sn₂S₂, CuBi₂O₄ and VN (to which r²SCAN gives moments), of which divalent Cu's lay 1.5 eV below the measured one, and the others from 0.7 below to 0.4 above, while in ionic oxides without moments most lines were about 1 eV too high."}, "notes": ["A positive shift is a higher binding energy than the reference's. The initial-state part is from the level's depth in the ground state, and the screening part is positive where the hole is screened less well than in the reference. Satellites, vibrations and surfaces are left out.", "The level's depth is from the crystal's own cell, and the screening part from two runs of the supercell with the same settings, with the hole and without. There the hole's atom is a species of its own, and the others may have softer PAW files.", "The reference was calculated at its measured structure.", "The remaining notes are on the crystal's structure and ground state.", "r²SCAN can give a metal moments that are too large, or that the real one lacks, and can choose the wrong order."], "caution": "The crystal's structure or ground state is in some doubt; see the notes after the results.", "values": {"binding_energy_from_the_fermi_level_eV": 454.14, "binding_energy_shift_eV": 0.34, "initial_state_part_eV": -0.15, "screening_part_eV": 0.48, "counted_from": "the Fermi level", "reference_counted_from": "the Fermi level"}, "structure": {"cell": {"a": 2.937, "c": 17.887}, "sites": [["Ti", "2a", 0, 0, 0], ["Cr", "4f", "1/3", "2/3", 0.1316], ["Al", "2b", 0, 0, 0.25], ["C", "4f", "1/3", "2/3", 0.5737]], "relaxed_in": "r²SCAN", "starting_structure": "a calculated one from the Materials Cloud three-dimensional crystals database, as copied in the data set Massive Atomic Diversity"}, "ground_state": {"method": "r²SCAN", "program": "our DFT code", "energy_above_hull_meV_per_atom": 0, "magnetic_order": "antiferromagnetic"}, "notes_on_the_results": {"notes": ["The spins were started in the crystal's antiferromagnetic order. The reference, titanium, is calculated with no moments allowed, so any shift includes what the moments themselves do.", "The remaining notes are on the crystal's structure and ground state.", "A non-collinear magnetic order, of which none was calculated, is likely to be lower.", "In its magnetic order, a distortion shifts atoms by up to 0.01 Å, which is averaged out in the structure that is given."]}, "run_times": {"this_property": ["VASP, r²SCAN ground state with its core levels, 2 runs: 37 s (2 atoms, 6,776 k-points) and 2.6 h (48 atoms, 168 k-points, spin-polarised) on 16 vCPUs (AMD EPYC).", "VASP, r²SCAN ΔSCF core-level binding energy from a ground state and a core-hole run, 2 runs: 8.3 min (36 atoms, 4×4×4 k-mesh) and 3.5 h (96 atoms, 32 k-points, spin-polarised) on 16 vCPUs (AMD EPYC).", "Together these used 101 vCPU-hours.", "Its runs, timed or not, include those on its reference."]}}